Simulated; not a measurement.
{"formula": "NaLi2InBr6", "space_group": "R3", "property": "band gap", "method": {"name": "HSE06, without phonons or spin–orbit coupling, but for the values that name the coupling", "program": "dft", "known_error": "In our tests on 31 oxides and halides of Zn, Cd, Ga, In, Ge, Sn or Sb, HSE06's gap was nearly always narrower than the measured one, by 0.55 eV on average."}, "notes": ["HSE06's band edges were sought on its k-mesh, at points where the ground state's bands lie at or near their edges, and where its own levels pointed to a narrower gap. So a place that symmetry doesn't fix is usually taken from those bands, and is only rough.", "The change that spin–orbit coupling makes to the gap is from HSE06 made self-consistent with it.", "Coordinates of k are in the reciprocal axes of the conventional cell."], "values": {"band_gap_eV": 3.86, "gap_type": "indirect, but nearly direct", "valence_top_at": "near k = (0.27, −0.12, 0.1)", "conduction_bottom_at": "Γ", "least_direct_gap_eV": 3.88, "least_direct_gap_at": "Γ", "band_gap_with_spin_orbit_eV": 3.71, "valence_top_with_spin_orbit_at": "near k = (0.19, −0.1, 0.02)", "least_direct_gap_with_spin_orbit_eV": 3.72}, "structure": {"cell": {"a": 6.86, "c": 19.002}, "sites": [["Na", "3a", 0, 0, 0], ["Li", "3a", 0, 0, 0.1916], ["Li", "3a", 0, 0, 0.6973], ["In", "3a", 0, 0, 0.5096], ["Br", "9b", 0.0037, 0.341, 0.7695], ["Br", "9b", 0.0403, 0.6945, 0.2651]], "relaxed_in": "r²SCAN+rVV10", "starting_structure": "a calculated one from the Alexandria database"}, "ground_state": {"method": "r²SCAN+rVV10", "program": "dft", "energy_above_hull_meV_per_atom": 20, "band_gap_eV": 3.22, "magnetic_order": "none"}, "notes_on_the_results": {"notes": ["At their nearest, the two edges' k-points lie 0.25 Å⁻¹ apart."]}, "run_times": {"this_property": ["HSE06 single point with band energies (10 atoms, 25 k-points, bands at 6 k-points): 27 s on 16 vCPUs (Intel Xeon).", "r²SCAN+SOC single point with band energies (10 atoms, 25 k-points, with a search for the band edges over many further k-points): 10 s on 16 vCPUs (Intel Xeon).", "HSE06+SOC single point with band energies (10 atoms, 25 k-points, bands at 2 k-points): 2.5 min on 16 vCPUs (Intel Xeon).", "r²SCAN single point, 2 runs (10 atoms): 9 s (50 k-points) and 26 s (196 k-points) on 4 vCPUs (Intel Xeon).", "r²SCAN single point with band energies, 3 runs (10 atoms, 50 k-points): from 12 s (bands at 18 k-points) to 22 s (bands at 41 k-points) on 4 vCPUs (Intel Xeon), summing to 51 s.", "Together these used 55 vCPU-minutes."]}}